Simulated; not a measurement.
{"series": "The intrinsic stacking fault on (1 1 1) in fcc Al(1−x)Ge(x)", "what_changes": "the composition", "about": "These values are gathered from the members' own records, and the series may have further members that aren't given here. A pair of members is compared in the methods that have both. The methods disagree on it if two put it in opposite orders, each by more than any stated margin, and it's otherwise too close to tell if one is within that margin. Signs are counted likewise. A percentage is null where the mean size is within the margin. Agreement between methods doesn't show that they're right.", "quantities": [{"quantity": "the fault's energy, in mJ/m²", "methods_and_checks": ["r²SCAN relaxed a member in the DFT code, with plane waves and PAW, and any other functional is a single point on that structure, scaled to its own volume but for HSE06 and TASK. The changes from the pure host missed their check against six measured alloys, of Cu, Ag, Ni and Ge. All fell, as measured, but five fell too far, and the median error was 91% (19 mJ/m²). In Cu that can take the energy below zero, where the measured ones stay positive. The one semiconductor was GeSi, whose measured change is within its own error. Real alloys needn't be random."], "members": [{"member": "x = 0", "r2SCAN": 160.0, "PBEsol": 127.0, "RPBE": 118.0}, {"member": "x = 0.083", "note": "Its 3 quasirandom cells span 3.4 mJ/m².", "r2SCAN": 122.0, "PBEsol": 95.7, "RPBE": 87.3}], "agreement": {"margin": 3.0, "all methods": {"on_each_member's_sign": {"agree": 2, "disagree": 0}, "on_each_pair's_order": {"agree": 1, "disagree": 0}}, "PBEsol against r2SCAN": {"on_each_member's_sign": {"agree": 2, "disagree": 0}, "on_each_pair's_order": {"agree": 1, "disagree": 0}, "mean_difference": -29.6, "mean_absolute_difference_as_percent_of_the_mean_size": 21.0, "mean_absolute_difference_in_changes_between_members_as_percent_of_their_mean_size": 17.6}, "RPBE against r2SCAN": {"on_each_member's_sign": {"agree": 2, "disagree": 0}, "on_each_pair's_order": {"agree": 1, "disagree": 0}, "mean_difference": -38.4, "mean_absolute_difference_as_percent_of_the_mean_size": 27.2, "mean_absolute_difference_in_changes_between_members_as_percent_of_their_mean_size": 19.2}}}]}